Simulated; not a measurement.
{"formula": "SrLaPd2Sb2", "space_group": "P6_3/mmc", "property": "electric field gradients and quadrupole couplings", "method": {"name": "r²SCAN+rVV10", "program": "our DFT code", "known_error": "In our tests on 74 crystals, 83 quadrupole couplings of various elements lay typically 10% from the measured ones, and within 25% four times in five, though small ones can be far off."}, "notes": ["The gradients are for atoms at rest. Vzz is the tensor's principal value of largest size. A coupling is the size of eQVzz/h, for the isotope's tabulated quadrupole moment Q (Stone, IAEA, INDC(NDS)-0833, 2021).", "Spin–orbit coupling is left out, which can move the gradients at and beside Sb. In our tests it moved some heavy elements' by next to nothing, and Bi's in Bi₂Se₃ by over half.", "The gradient at Pd is what is left of large parts that cancel. In our repeats of gradients over 0.3 × 10²¹ V/m² that passed our other checks, our DFT code's and VASP's sizes differed by over a quarter at 3 of 36 sites of Pd and 12 of 55 of Pt."], "caution": "Some of these results are doubtful; see the notes after them.", "values": {"sites": {"Sr": {"Vzz_1e21_V_per_m2": -2.49, "asymmetry": 0.0, "isotope": "87Sr", "quadrupole_coupling_size_MHz": 18.4, "highest_NQR_line_MHz": 3.07}, "La": {"Vzz_1e21_V_per_m2": null}, "Pd": {"Vzz_1e21_V_per_m2": 8.54, "asymmetry": 0.0, "isotope": "105Pd", "quadrupole_coupling_size_MHz": 136, "highest_NQR_line_MHz": 40.9}, "Sb": {"Vzz_1e21_V_per_m2": -13.1, "asymmetry": 0.0, "Vzz_axis": "along c", "isotope": "121Sb", "quadrupole_coupling_size_MHz": 172, "highest_NQR_line_MHz": 51.6}}}, "structure": {"cell": {"a": 4.558, "c": 17.401}, "sites": [["Sr", "2b", 0, 0, 0.25], ["La", "2a", 0, 0, 0], ["Pd", "4f", "1/3", "2/3", 0.123], ["Sb", "4f", "1/3", "2/3", 0.6187]], "relaxed_in": "r²SCAN+rVV10", "starting_structure": "a calculated one, made by putting other elements into a structure from the Materials Project or the Crystallography Open Database and relaxing it with the learned potential PET-OMat"}, "ground_state": {"method": "r²SCAN+rVV10", "program": "our DFT code", "energy_above_hull_meV_per_atom": 8, "magnetic_order": "none"}, "notes_on_the_results": {"notes": ["In 10²¹ V/m², Vzz comes out as +0.12 (asymmetry 0.00) at La. That isn't given as a value, since it changes much with the k-points.", "By Löwdin's projections, Sb's p orbital along the axis of Vzz holds 1.38 electrons, and the two across it 1.21 each on average. These counts move charge from anions to cations, so they compare only between sites with like neighbours, and to about 0.03 electron. In our tests an imbalance of under 0.2 electron followed the gradient poorly.", "At Sr and Pd, a coarser mesh of k-points may change the gradient by up to a quarter, or by 0.04 × 10²¹ V/m² where it is small.", "The remaining notes are on the crystal's structure and ground state.", "The crystal lies 8 meV per atom above another structure of this formula, one built by analogy with a form of BaLaPd₂Sb₂, in space group P-3m1."]}, "run_times": {"this_property": ["Our DFT code, r²SCAN+rVV10 single point with electric field gradients (12 atoms, 784 k-points): 28 s on 16 vCPUs (Intel Xeon).", "Our DFT code, r²SCAN+rVV10 single point with electric field gradients (12 atoms, 363 k-points): 33 s on 4 vCPUs (Intel Xeon).", "Our DFT code, r²SCAN+rVV10 single point (12 atoms, 363 k-points): 51 s on 4 vCPUs (Intel Xeon).", "Together these used 13 vCPU-minutes."]}}